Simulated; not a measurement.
{"formula": "NbS2", "space_group": "R3m", "property": "core-level shift in X-ray photoemission", "of": {"line": "S 2p", "reference": "2H-TaS₂, in space group 194"}, "method": {"name": "r²SCAN without spin–orbit coupling, with a core electron taken out of one atom in a supercell of 60 atoms, and the valence electrons relaxed (ΔSCF). Our own script subtracts the reference crystal's result", "program": "VASP 6.6.1, with our DFT code and pydefect 0.10.1 for a charged supercell's images", "known_error": "Our only tests on magnets were ten lines of Fe, Co, Ni, NiO, Co₃Sn₂S₂, CuBi₂O₄ and VN (to which r²SCAN gives moments), of which divalent Cu's lay 1.5 eV below the measured one, and the others from 0.7 below to 0.4 above, while in ionic oxides without moments most lines were about 1 eV too high."}, "notes": ["The spins were started in the crystal's antiferromagnetic order. The reference, 2H-TaS₂, is calculated with no moments allowed, so any shift includes what the moments themselves do.", "The hole leaves the supercell charged. The screening part includes a correction of +0.14 eV for its periodic images, with the electrons' permittivity of 7.8 to 20.3 that our DFT code gives in PBEsol+U.", "Counted from the valence band's top, as the known error's measurements of such crystals are too, a shift tells as much of that top as of the atom's charge. Counted from the Fermi level, as most spectra are, the line would lie higher by up to that top's real distance from the conduction band. The top is r²SCAN's, whose error differs between kinds of state, so a small shift between two crystals with unlike tops may be the functional's.", "The sites of S are numbered as the structure lists them, and a value without a site is the mean over its atoms.", "A positive shift is a higher binding energy than the reference's. The initial-state part is from the level's depth in the ground state, and the screening part is positive where the hole is screened less well than in the reference. Satellites, vibrations and surfaces are left out.", "The level's depth is from the crystal's own cell, and the screening part from two runs of the supercell with the same settings, with the hole and without. There the hole's atom is a species of its own, and the others may have softer PAW files.", "The reference was calculated at its measured structure.", "The remaining notes are on the crystal's structure and ground state.", "r²SCAN+rVV10 can choose the wrong magnetic order, or give one to a crystal that really has none."], "caution": "The crystal's structure or ground state is in some doubt; see the notes after the results.", "values": {"binding_energy_from_the_valence_band_top_eV": 160.72, "binding_energy_shift_eV": -0.09, "initial_state_part_eV": -0.17, "screening_part_eV": 0.08, "binding_energy_from_the_valence_band_top_by_site_eV": {"S1": 160.73, "S2": 160.72}, "binding_energy_shift_by_site_eV": {"S1": -0.08, "S2": -0.09}, "initial_state_part_by_site_eV": {"S1": -0.16, "S2": -0.17}, "screening_part_by_site_eV": {"S1": 0.08, "S2": 0.08}, "counted_from": "the valence band's top", "reference_counted_from": "the Fermi level"}, "structure": {"cell": {"a": 3.34, "c": 18.383}, "sites": [["Nb", "3a", 0, 0, 0], ["S", "3a", 0, 0, 0.2487], ["S", "3a", 0, 0, 0.4183]], "relaxed_in": "r²SCAN+rVV10", "starting_structure": "a calculated one from the Materials Project"}, "ground_state": {"method": "r²SCAN+rVV10", "program": "our DFT code", "energy_above_hull_meV_per_atom": 0, "magnetic_order": "antiferromagnetic"}, "notes_on_the_results": {"notes": ["The remaining notes are on the crystal's structure and ground state.", "In its magnetic order, a distortion shifts atoms by up to 0.01 Å, which is averaged out in the structure that is given.", "Calculated moments can open a gap as narrow as this crystal's in one that is really a metal, as r²SCAN's do in TaSe₂, though a real gap may also be wider."]}, "run_times": {"this_property": ["Our DFT code, PBEsol+U DFPT permittivity and Born charges with their ground state (12 atoms, 144 k-points, 192-point k-mesh for the field's response in a reduced basis, spin-polarised): 5.8 min on 16 vCPUs (AMD EPYC).", "pydefect, image-charge correction: 2 s on 4 vCPUs (AMD EPYC).", "Its runs, timed or not, include those on its reference."]}}